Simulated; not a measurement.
{"formula": "Ti2GeSi", "space_group": "P2_1/m", "property": "phonon-limited electrical resistivity", "method": {"name": "Harmonic phonons and their coupling to the electrons by linear response in r²SCAN, without spin–orbit coupling, and then the Boltzmann equation, whose result our own script scales to the converged plasma energy", "program": "dft", "known_error": "In our tests it gave 0.35 to 1.6 times the measured resistivities of 37 compounds, and typically 0.85 times."}, "notes": ["The resistivity is the ordered model's. Scattering by disorder is left out, and can far outweigh the phonons', so the disordered alloy's may be many times higher.", "The mesh of phonons stands for a supercell 11 Å wide. The electrons' smearing of 0.4 eV, with which the phonons were calculated, can hide a weak charge-density wave.", "The resistivity that is given without an axis is the inverse of the conductivity's mean over directions, the mean free path is a mean too, and the plasma energy a root mean square.", "In our tests on 20 superconductors, λ in r²SCAN was typically 1.5 times the value inferred from experiment."], "caution": "Some of these results are doubtful; see the notes after them.", "values": {"resistivity_300K_microohm_cm": 27, "principal_resistivity_300K_microohm_cm": [25, 27, 30], "directions_of_principal_resistivity": ["along b", "at 39° to c", "at 39° to a"], "resistivity_rise_300K_percent_per_K": 0.4, "resistivity_77K_microohm_cm": 2.5, "resistivity_of_8nm_wire_along_best_of_three_axes_300K_microohm_cm": 62, "current_weighted_mean_free_path_300K_nm": 14, "drude_lifetime_300K_fs": 37, "electronic_thermal_conductivity_by_wiedemann_franz_300K_W_per_m_K": 27, "plasma_energy_eV": 2.2, "principal_plasma_energy_eV": [2.1, 2.2, 2.3], "directions_of_principal_plasma_energy": ["at 32° to a", "at 32° to c", "along b"], "root_mean_square_fermi_speed_1e6_m_per_s": 0.36, "states_of_both_spins_at_fermi_level_per_eV_per_atom": 0.23, "electron_phonon_coupling_lambda": 0.12, "transport_electron_phonon_coupling": 0.13, "phonon_energy_below_which_half_of_the_transport_coupling_lies_meV": 28, "phonon_energy_below_which_half_of_the_resistivity_at_77K_lies_meV": 20}, "structure": {"cell": {"a": 5.04, "b": 3.675, "c": 6.623, "beta": 90.23}, "sites": [["Ti", "2e", 0.126, 0.25, 0.1672], ["Ti", "2e", 0.3637, 0.25, 0.6872], ["Ge", "2e", 0.8379, 0.25, 0.5505], ["Si", "2e", 0.6421, 0.25, 0.043]], "relaxed_in": "r²SCAN", "starting_structure": "an ordered model of a disordered alloy, made by putting other elements into a structure from the Materials Project or the Crystallography Open Database and relaxing it with the learned potential PET-OMat"}, "ground_state": {"method": "r²SCAN", "program": "dft", "energy_above_hull_meV_per_atom": 15, "magnetic_order": "none"}, "notes_on_the_results": {"notes": ["The ground state is a semimetal, whose bands overlap by under 0.5 eV, so the values depend strongly on where the functional puts the bands' edges. Two such crystals that we compared with measurements got only about a third of their measured resistivities.", "The density of states is averaged over much less than 0.1 eV, and a mean over that range differs from it.", "In μΩ cm, the resistivity is 1207 times the transport coupling, λ_tr, over the square of the plasma energy in eV, times 0.90 for how fully 300 K excites the phonons, and times 0.98 for the rest: the current favours the states that scatter least, and the bands change within kT of the Fermi level. The rise with temperature and the value at 77 K are by Ziman's formula, which at 77 K lay 10 to 80% above the full Boltzmann equation in our tests.", "The wire is a square one along b, the best of three directions at right angles, whose walls scatter every electron diffusely. Wires in other directions may differ: in our two tests on cubic metals, they gave up to 7% more in NiAl, and about twice as much in ReO₃.", "The mean free path isn't scaled to the converged plasma energy, and its convergence with the mesh for the Fermi surface wasn't checked. With an eighth of the points on the mesh for the Fermi surface, the resistivity comes out 7% lower, and changes by up to 11% along single directions, and the wire's differs by 7%. That is usually mostly the coarser mesh's own error, and no error bar. The full mesh's density of states is within 3% of the converged one. The phonons' own mesh wasn't refined. The phonons were calculated directly at only some of the wavevectors that would double the primitive cell, so an instability there could be missed. They are only interpolated at q = (0, 0, 0.5), q = (0, 0.5, 0), q = (0, 0.5, 0.5), q = (0.5, 0, −0.5), q = (0.5, 0.5, 0) and q = (0.5, 0.5, −0.5) in the reciprocal axes of the cell that is given."]}, "run_times": {"this_property": ["r²SCAN single point (8 atoms, 72 k-points): 5 s on 4 vCPUs (AMD EPYC).", "r²SCAN single point (8 atoms, 700 k-points): 7 s on 16 vCPUs (AMD EPYC).", "r²SCAN relaxation (8 atoms, 280 k-points, 3 steps): 8 s on 16 vCPUs (AMD EPYC).", "r²SCAN DFPT electron–phonon coupling with its ground state, Boltzmann resistivity and Eliashberg equations (8 atoms, 324 k-points, 12-point q-mesh, 6,144-point fine k- and q-mesh): 68 min on 60 vCPUs (Intel Xeon).", "Together these used 68 vCPU-hours."]}}